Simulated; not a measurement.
{"property": "adsorption energy", "adsorbate": "MoCl5", "adsorbate_name": "molybdenum pentachloride", "adsorbate_formula": "Cl5Mo", "surface": "W(110), with half a layer of O in threefold hollows (2×1)", "series": ["Adsorption of compounds of Mo on W(110), with half a layer of O in threefold hollows (2×1), changing the ligands", "Adsorption of the compounds MCl5 on W(110), with half a layer of O in threefold hollows (2×1), changing the central atom M", "Adsorption of MoCl5 on metals with adsorbed O, changing the metal, with its usual cover of O"], "definition": "The energy of the slab with one adsorbate, less those of the relaxed clean slab and the free adsorbate, so that a negative one means binding. It has no zero-point, thermal or spin–orbit term.", "method": "Plane-wave PAW DFT, with a dipole correction and Gaussian smearing of 0.2 eV, extrapolated to none. r²SCAN+rVV10 relaxed the slabs at a cutoff of 570 eV with a Γ-centred 3×3 mesh. rev-vdW-DF2 and vdW-DF2 each relaxed the lowest structure and its references again, with no search of its own (so a looser form may be lower in it) and with the slab scaled to its own lattice, at 510 eV (570 for vdW-DF2). The free adsorbate is in a box, at Γ with 0.01 eV of smearing. The DFT code's cutoffs are the middle of a smooth edge, and its single points have its search for lower electronic states. Its runs with the adsorbate are spin-polarised, with a free moment.", "slab": "The slab was cut from the bulk crystal, with 4 atomic layers. The lowest 2 are held at the bulk's places. Its cell has 64 W and 8 O, and one adsorbate on one side, which is 0.88 per nm².", "search": "The learned potential PET-MAD with D3 and another learned potential proposed poses from 208 starts and 48 further moves. DFT took a few steps in 13 trials, and went on to relax 5. The search was for the whole molecule, and didn't look for its reactions, whose products may lie much lower. Starts were put in contact, so a barrier may lie between the gas and a structure here.", "known_errors": "This sort of face wasn't checked against measurements. On others r²SCAN+rVV10 mostly bound small adsorbates too strongly, with mean errors of 23% for atoms, radicals and CO on bare metals, 31% for other molecules there and 41% on bare conducting compounds. Against the RPA on its own structures, on Cu, Ru, Mo and TiN, r²SCAN+rVV10 bound molecules more strongly by 0.42 eV on average (44%, in 38 cases), and atoms and radicals by 0.45 eV (12%, in 17). rev-vdW-DF2 did so by 21% and 13%. In 70 random cases, two searches that were at least as thorough as this one differed by over 0.05 eV in five (by up to 1.2 eV, or about 50%), and in a sixth only one of them found a minimum with the molecule whole. So a lower structure is missed in a few per cent or more. In 25 cases, 1.3 to 2 times the area moved the energy by 0.02 eV on average (1%), and 0.19 at most. On ten metallic faces two more held layers moved CO's and O's energies by 0.06 eV on average (2%), and by 0.13 at most.", "adsorption_energy_eV": {"r²SCAN+rVV10": -2.44, "rev-vdW-DF2": -1.89, "vdW-DF2": null}, "why_null": {"vdW-DF2": "It didn't keep this form in that functional. It is split into Cl4Mo (with no bond to the surface) and Cl (bonded to the surface's W). Within the adsorbate 1 Mo–Cl bond opened."}, "agreement": "The 2 functionals agree on the sign. They span 0.55 eV, or 23% of r²SCAN+rVV10's value.", "lower_product_from_another_start": {"about": "So in r²SCAN+rVV10 the whole adsorbate is at best metastable. The barrier to this wasn't calculated and may be high, and other products may lie lower.", "binding": "It is split into Cl4Mo (bonded to the surface's O and W) and Cl (bonded to the surface's W). Within the adsorbate 1 Mo–Cl bond opened.", "energy_from_the_same_zero_eV": {"r²SCAN+rVV10": -3.97, "rev-vdW-DF2": -3.25, "vdW-DF2": -2.48}}, "log10_of_the_desorption_rate_per_s": {"about": "Only an estimate, which takes the binding energy for the barrier. Its prefactor of 1e16 per second is assumed, and could be off by two or three powers of ten. Each 0.1 eV of error in the energy is about another, and r²SCAN+rVV10 mostly binds too strongly, so the true rate is probably higher, and may lie outside the range. A reaction may come first.", "150 °C": {"r²SCAN+rVV10": -13, "range_over_the_functionals": [-13, -7]}, "300 °C": {"r²SCAN+rVV10": -5, "range_over_the_functionals": [-5, -1]}}, "in_r²SCAN+rVV10": {"geometry": {"about": "A bond here is a distance within 0.4 Å of the sum of two covalent radii, or 0.3 Å with H.", "binding": "1 of its Cl is bonded to 2 W of the surface; 1 of its Cl is bonded to 1 W of the surface.", "bonds_to_the_surface": {"adsorbate Cl (which had bonds to 1 Mo) to surface W (which had 1 O among its neighbours)": {"ang": [2.52, 2.66], "bond_index_ICOBI": [0.34, 0.24]}, "adsorbate Cl (which had bonds to 1 Mo) to surface W (which had 2 O among its neighbours)": {"ang": [2.61], "bond_index_ICOBI": [0.25]}}, "height_of_its_lowest_Cl_over_the_outermost_O_ang": 1.03, "its_most_changed_bonds_free_and_adsorbed_ang": {"Mo–Cl": [[2.306, 2.67], [2.222, 2.342], [2.307, 2.265], [2.235, 2.241]]}, "largest_move_in_the_slab_but_for_H_ang": {"O": 0.1}, "shortest_distance_to_its_periodic_images_ang": 7.47}, "parts_of_the_energy_eV": {"straining_the_slab": 0.16, "straining_the_adsorbate": 0.72, "joining_the_two_in_those_shapes": -3.32}, "rVV10's_term_within_the_whole_eV": -0.62, "bader_charges_e": {"net_on_the_adsorbate's_atoms": -0.66, "at_its_closest_bonds_before_and_after": {"surface W (which had 2 O among its neighbours)": [0.64, 0.76], "adsorbate Cl (which had bonds to 1 Mo)": [-0.46, -0.59], "surface W (which had 1 O among its neighbours)": [0.39, 0.56]}}, "dipole_of_the_free_adsorbate_debye": 0.6, "work_function_clean_and_covered_eV": [5.13, 5.53], "d_band_centre_of_the_clean_site_from_the_fermi_level_eV": {"W": -0.18}, "moments_muB": {"free_adsorbate": 1.0, "clean_slab": 0.0, "slab_with_the_adsorbate": 2.03, "of_which_on_the_adsorbate_by_hirshfeld": 2.01}, "vibrations": {"about": "Harmonic and unscaled. The slab is fixed but for atoms bonded to the adsorbate (unless 6.5 or more times as heavy as their partner), so some modes are partly the slab's. The zero-point change is with all of it fixed. The adsorbed list has only modes with over 12% of their kinetic energy on the adsorbate. Modes against the surface are rough, and those under 100 cm⁻¹ aren't listed.", "free_per_cm": [442, 415, 394, 383, 321, 184, 177, 175, 147, 123], "adsorbed_per_cm": [431, 404, 391, 297, 262, 207, 172, 165, 158, 152, 144, 140, 128, 124, 120, 118], "change_of_zero_point_energy_on_adsorption_eV": 0.01}, "other_relaxed_structures": [{"binding": "2 of its Cl are each bonded to 2 W of the surface.", "closest_bonds": ["adsorbate Cl (which had bonds to 1 Mo) to surface W (which had 1 O among its neighbours), 2.52 Å", "adsorbate Cl (which had bonds to 1 Mo) to surface W (which had 1 O among its neighbours), 2.64 Å"], "energy_from_the_same_zero_eV": -2.41}], "structure": {"about": "In Å, from the slab's nearest atom, with z along the outward normal.", "cell_ang": [[10.951, 0.0, 0.0], [-3.65, 10.325, 0.0], [0.0, 0.0, 29.0]], "adsorbate": ["Mo -0.47 -1.25 4.18", "Cl -2.58 -0.89 4.84", "Cl -1.21 0.37 2.18", "Cl 0.15 -2.66 5.84", "Cl 0.00 -2.85 2.54", "Cl 1.02 0.38 4.57"], "nearest_atoms_of_the_slab": ["W 0.00 0.00 0.00", "W -2.65 -0.08 0.05", "W 0.87 -2.58 0.04", "O 1.50 0.87 1.15", "O 2.40 -1.70 1.17", "O -2.27 -4.35 1.13", "W -1.77 -2.68 0.01", "O -3.18 -1.79 1.16", "O -4.10 0.86 1.15", "W -0.94 2.63 -0.05", "W -0.83 -5.26 0.00", "O 0.50 3.43 1.15", "O 3.22 -4.32 1.15", "W -3.57 2.50 0.01", "W 1.80 -5.16 -0.04"]}}, "as_the_other_functionals_relaxed_it": {"rev-vdW-DF2": {"lattice_longer_by_percent": 0.3, "bond_from_its_Cl_to_W_ang": 2.52}}, "orbital_levels_from_the_vacuum_eV": {"about": "An empty level within 1.2 eV of the vacuum is left out.", "r²SCAN+rVV10": {"free_adsorbate": {"highest_filled": -6.44, "lowest_empty": -5.95}}}, "runs_below": "They are those on the slab with its adsorbate, and any that ran out of memory. The references' had like inputs, and are left out with their warnings. The first steps were stopped after six on purpose, which the DFT code can call a failure.", "run_times": ["relaxations with a learned potential, and not DFT (78 atoms): 9 s on one shared H100.", "search for poses with the learned potential PET-MAD-S 1.6.0 and D3 (78 atoms): 474 s on 16 vCPUs (Intel Xeon).", "r²SCAN+rVV10 first steps from several poses in the DFT code, 4 runs (78 atoms): 1,173 to 1,881 s each on 16 vCPUs (AMD EPYC).", "r²SCAN+rVV10 relaxation, 2 runs (78 atoms): 400 to 962 s each on 16 vCPUs (AMD EPYC).", "run in the DFT code that needed more memory, 2 runs: 1,299 to 2,689 s each on 16 vCPUs (AMD EPYC, Intel Xeon).", "r²SCAN+rVV10 forces at displaced structures, for vibrations, in the DFT code (78 atoms): 16,003 s on 32 vCPUs (Intel Xeon).", "r²SCAN+rVV10 single point (78 atoms): 709 s on 32 vCPUs (Intel Xeon).", "r²SCAN+rVV10 single point, 2 runs (78 atoms): 660 to 663 s each on 16 vCPUs (AMD EPYC).", "run in the DFT code that needed more memory: 581 s on 8 vCPUs (Intel Xeon).", "rev-vdW-DF2 relaxation, 2 runs (78 atoms): 303 to 1,385 s each on 16 vCPUs (AMD EPYC, Intel Xeon).", "rev-vdW-DF2 single point, 2 runs (78 atoms): 405 to 515 s each on 16 vCPUs (AMD EPYC, Intel Xeon).", "vdW-DF2 relaxation, 2 runs (78 atoms): 507 to 2,013 s each on 16 vCPUs (AMD EPYC, Intel Xeon).", "vdW-DF2 single point, 2 runs (78 atoms): 284 to 716 s each on 32 vCPUs (Intel Xeon)."]}